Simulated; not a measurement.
{"material": "amorphous SiTiO₄ on InGaP₂", "family": "amorphous insulators on silicon, germanium and other cubic channels", "design": {"channel": "InGaP2", "host": "Si", "guest": "Ti", "share": 0.5, "nitrogen": 0}, "what": "one periodic stack of amorphous SiTiO₄ and InGaP₂(001), with two interfaces", "formula": "Ga24In24Ti23O104P40Si23", "method": "A stack is periodic, with two abrupt interfaces on InGaP₂(001), and has no native oxide, interlayer, hydrogen or fixed charge. Both of the channel's faces end in Ga and In. The insulator has just enough extra anions to take the electrons of the faces' cut bonds. The channel is an unstrained, ordered cell of eight atoms, and not a random alloy. The insulator was melted and quenched between the faces by the learned potential PET-MAD, with every mass set to 25 u, under restraints that keep the channel whole, its back bonds free of anions, the anions apart and the film unpolarised. Then r²SCAN relaxed it for up to about eight steps at one k-point, with the channel's inner planes held, and lined up the two sides by the potentials at their atoms. The insulator's edges are medians over 6 cells of the glass alone, which PET-MAD quenched and r²SCAN relaxed. They are from PBE0 with 1/ε∞ of exact exchange, in one snapshot of PET-MAD's zero-point and 300 K vibrations. The channel's edges are HSE06's at r²SCAN's lattice, with the valence edge raised as spin–orbit coupling raises r²SCAN's. The code is our DFT code, but for the channel's lattice and spin–orbit shift and the glass's ε∞, which are VASP's.", "check_against_measurements": {"summary": "This method failed its check, against internal photoemission from one group on 12 channels and photoemission from seven groups on silicon. Between channels, a change in the insulator's conduction edge over the channel's valence edge was 0.68 eV off (root mean square), where 0.5 was allowed and predicting no change gives 0.70. A change of insulator was 0.69 eV off for electrons, against 0.64, and 0.87 for holes, against 0.92. Without silica, both were about twice as far off as predicting no change. Against internal photoemission, the conduction edges of insulators other than silica lay 0.5 eV too low on silicon, on average, and 0.5 eV too high on germanium. Barriers for holes were 0.7 eV too high on average, and Al₂O₃'s and HfO₂'s on silicon 0.9 to 2.3 eV too high. Nine of the alloy channels weren't compared, SiGe among them. The channel's gap, which the barrier for electrons subtracts, is unchecked, as are the density, the permittivity and the bonds.", "properties": {}}, "caveats": ["The potential feels no long-range field, and it sets where the ions near the interface end up, and so the interface's dipole. Melting eight pairs again in r²SCAN moved their mean barriers by up to 0.7 eV, and the standard errors leave that out.", "A stack has a gap if r²SCAN gives it over 0.3 eV at its one k-point. The others are averaged in, and the mean is unsound if they are the majority.", "By our own rule, a cell is partly crystallised if its cations' strongest Bragg peak is over half a perfect crystal's. Glassy ones have 0.15 to 0.4 of it, and some lie between.", "The hybrid's gaps of these glasses can miss those of real films by about 2 eV either way. Silica's is 9.9 eV against a measured 8.9 (Afanas'ev and Stesmans, 2000)."], "this_stack": {"electron_barrier_ev": 2.195, "hole_barrier_ev": 2.647, "r2scan_gap_at_one_k_point_ev": 1.762}, "mean_of_all_stacks": {"electron_barrier_ev": 1.81, "hole_barrier_ev": 3.028, "percent_with_a_gap": 100.0}, "partly_crystallised": false, "strongest_bragg_peak_of_the_cations": 0.232, "mean_atom_of_the_channel_faces": {"bonds_to_insulator_anions": 2.188, "bonds_to_insulator_cations": 0.188, "bonds_along_the_face": 0.0, "share_with_under_four_bonds": 0.062}, "largest_force_left_ev_angstrom": 0.102, "quench_ps": 13.8, "structure_from_learned_potential": {"lattice_angstrom": [[11.355, 0.0, 0.0], [0.0, 11.355, 0.0], [0.0, 0.0, 33.667]], "sites_fractional": [["Ga", 0.0137, 0.9793, 0.4078], ["In", 0.2522, 0.2834, 0.4287], ["Ga", 0.9773, 0.5193, 0.4128], ["In", 0.2287, 0.7071, 0.4237], ["Ga", 0.5213, 0.0469, 0.4166], ["In", 0.7755, 0.2548, 0.4288], ["Ga", 0.4908, 0.474, 0.4096], ["In", 0.7627, 0.7807, 0.4129], ["P", 0.1016, 0.3755, 0.3822], ["P", 0.3764, 0.144, 0.3815], ["P", 0.1339, 0.853, 0.3746], ["P", 0.3826, 0.621, 0.376], ["P", 0.6274, 0.3505, 0.3777], ["P", 0.8959, 0.1284, 0.3801], ["P", 0.5997, 0.884, 0.38], ["P", 0.8808, 0.6448, 0.3704], ["Ga", 0.0003, 0.2512, 0.3364], ["In", 0.2586, 0.0035, 0.3377], ["Ga", 0.0063, 0.7548, 0.3321], ["In", 0.2442, 0.4952, 0.3373], ["Ga", 0.5008, 0.2475, 0.3357], ["In", 0.7513, 0.0052, 0.338], ["Ga", 0.4935, 0.7487, 0.3364], ["In", 0.7457, 0.4955, 0.3371], ["P", 0.1144, 0.125, 0.2951], ["P", 0.3856, 0.375, 0.2951], ["P", 0.1144, 0.625, 0.2951], ["P", 0.3856, 0.875, 0.2951], ["P", 0.6144, 0.125, 0.2951], ["P", 0.8856, 0.375, 0.2951], ["P", 0.6144, 0.625, 0.2951], ["P", 0.8856, 0.875, 0.2951], ["Ga", 0.0, 0.0, 0.2529], ["In", 0.25, 0.25, 0.2529], ["Ga", 0.0, 0.5, 0.2529], ["In", 0.25, 0.75, 0.2529], ["Ga", 0.5, 0.0, 0.2529], ["In", 0.75, 0.25, 0.2529], ["Ga", 0.5, 0.5, 0.2529], ["In", 0.75, 0.75, 0.2529], ["P", 0.1144, 0.375, 0.2108], ["P", 0.3856, 0.125, 0.2108], ["P", 0.1144, 0.875, 0.2108], ["P", 0.3856, 0.625, 0.2108], ["P", 0.6144, 0.375, 0.2108], ["P", 0.8856, 0.125, 0.2108], ["P", 0.6144, 0.875, 0.2108], ["P", 0.8856, 0.625, 0.2108], ["Ga", 0.0, 0.25, 0.1686], ["In", 0.25, 0.0, 0.1686], ["Ga", 0.0, 0.75, 0.1686], ["In", 0.25, 0.5, 0.1686], ["Ga", 0.5, 0.25, 0.1686], ["In", 0.75, 0.0, 0.1686], ["Ga", 0.5, 0.75, 0.1686], ["In", 0.75, 0.5, 0.1686], ["P", 0.1144, 0.125, 0.1265], ["P", 0.3856, 0.375, 0.1265], ["P", 0.1144, 0.625, 0.1265], ["P", 0.3856, 0.875, 0.1265], ["P", 0.6144, 0.125, 0.1265], ["P", 0.8856, 0.375, 0.1265], ["P", 0.6144, 0.625, 0.1265], ["P", 0.8856, 0.875, 0.1265], ["Ga", 0.0018, 0.0011, 0.0866], ["In", 0.2567, 0.2465, 0.0818], ["Ga", 0.0046, 0.4961, 0.085], ["In", 0.259, 0.7443, 0.0843], ["Ga", 0.5039, 0.9937, 0.0832], ["In", 0.7479, 0.2523, 0.0825], ["Ga", 0.5049, 0.4922, 0.0818], ["In", 0.7522, 0.7457, 0.0838], ["P", 0.1227, 0.3823, 0.0406], ["P", 0.3971, 0.1182, 0.0381], ["P", 0.1281, 0.8873, 0.0479], ["P", 0.3915, 0.6172, 0.0405], ["P", 0.6304, 0.3816, 0.0353], ["P", 0.8866, 0.1193, 0.0434], ["P", 0.615, 0.8649, 0.0403], ["P", 0.8926, 0.6183, 0.0432], ["Ga", 0.9964, 0.2547, 0.0056], ["In", 0.2537, 0.0002, 0.9952], ["Ga", 0.011, 0.7582, 0.0121], ["In", 0.2379, 0.526, 0.9953], ["Ga", 0.535, 0.2321, 0.9982], ["In", 0.766, 0.9772, 0.0023], ["Ga", 0.5305, 0.7125, 0.9968], ["In", 0.7738, 0.5214, 0.9878], ["O", 0.217, 0.6297, 0.6], ["O", 0.7802, 0.1846, 0.9088], ["O", 0.4339, 0.7787, 0.9595], ["O", 0.3422, 0.1251, 0.5612], ["Si", 0.0853, 0.5341, 0.4965], ["Si", 0.6854, 0.0968, 0.93], ["Si", 0.6316, 0.0441, 0.4883], ["O", 0.9977, 0.8797, 0.7166], ["O", 0.4809, 0.2744, 0.6092], ["O", 0.0758, 0.4255, 0.8217], ["O", 0.1021, 0.4528, 0.9159], ["Ti", 0.9108, 0.0112, 0.7017], ["O", 0.7699, 0.0259, 0.8556], ["Si", 0.4582, 0.8379, 0.8382], ["O", 0.8756, 0.5574, 0.9302], ["O", 0.9531, 0.8131, 0.5083], ["O", 0.1648, 0.8939, 0.957], ["O", 0.1512, 0.4797, 0.7418], ["O", 0.082, 0.9647, 0.4577], ["O", 0.2544, 0.7091, 0.915], ["O", 0.6168, 0.1882, 0.6859], ["O", 0.9343, 0.6104, 0.7729], ["Ti", 0.5918, 0.1803, 0.6342], ["O", 0.0933, 0.8237, 0.5748], ["O", 0.1895, 0.4348, 0.4937], ["O", 0.3327, 0.2843, 0.7042], ["O", 0.9176, 0.2282, 0.8238], ["Ti", 0.8964, 0.7995, 0.5622], ["O", 0.8704, 0.3947, 0.876], ["O", 0.9073, 0.1627, 0.5616], ["O", 0.8275, 0.4732, 0.432], ["O", 0.3747, 0.5554, 0.5164], ["O", 0.046, 0.658, 0.7014], ["O", 0.6521, 0.1336, 0.976], ["O", 0.2791, 0.4001, 0.865], ["Si", 0.8454, 0.2604, 0.5906], ["O", 0.6655, 0.905, 0.4877], ["O", 0.0804, 0.5939, 0.4504], ["O", 0.0954, 0.2051, 0.7649], ["Ti", 0.1332, 0.3648, 0.7774], ["O", 0.5002, 0.9694, 0.8273], ["Ti", 0.9542, 0.401, 0.9212], ["Ti", 0.9145, 0.2186, 0.7529], ["Ti", 0.6204, 0.0704, 0.8364], ["O", 0.7588, 0.9753, 0.9395], ["O", 0.9605, 0.4729, 0.5044], ["Si", 0.3813, 0.6967, 0.5106], ["O", 0.1161, 0.6336, 0.529], ["Ti", 0.0346, 0.8679, 0.6285], ["Si", 0.3064, 0.4336, 0.5237], ["O", 0.7601, 0.7188, 0.5502], ["Ti", 0.1269, 0.1286, 0.9269], ["O", 0.7495, 0.2302, 0.7535], ["O", 0.8612, 0.8124, 0.8051], ["O", 0.9143, 0.6226, 0.8509], ["Ti", 0.8421, 0.9693, 0.807], ["Si", 0.8309, 0.6357, 0.8912], ["Si", 0.2079, 0.4887, 0.6083], ["O", 0.2761, 0.1955, 0.6329], ["Ti", 0.6709, 0.757, 0.5095], ["Ti", 0.087, 0.0961, 0.8064], ["O", 0.4586, 0.6214, 0.8974], ["O", 0.6977, 0.1028, 0.5254], ["O", 0.9414, 0.4546, 0.6851], ["O", 0.1164, 0.3048, 0.6726], ["O", 0.7552, 0.6828, 0.4664], ["Ti", 0.0009, 0.5314, 0.7298], ["O", 0.0143, 0.2378, 0.9049], ["O", 0.1197, 0.6731, 0.9782], ["Ti", 0.4067, 0.1585, 0.9137], ["Si", 0.2362, 0.4014, 0.9116], ["O", 0.3729, 0.4088, 0.4359], ["O", 0.1012, 0.1471, 0.9784], ["O", 0.2518, 0.4242, 0.5675], ["O", 0.2389, 0.2581, 0.9195], ["O", 0.2082, 0.7893, 0.7376], ["Ti", 0.4162, 0.2603, 0.75], ["O", 0.8902, 0.8918, 0.4351], ["O", 0.8958, 0.0374, 0.4958], ["O", 0.2554, 0.1643, 0.475], ["O", 0.4956, 0.1254, 0.7497], ["O", 0.3984, 0.2013, 0.8608], ["O", 0.3115, 0.4703, 0.944], ["O", 0.3401, 0.741, 0.4677], ["O", 0.915, 0.7695, 0.6149], ["Ti", 0.657, 0.1141, 0.7337], ["Ti", 0.6283, 0.366, 0.7998], ["O", 0.6953, 0.02, 0.787], ["Ti", 0.9099, 0.8766, 0.9261], ["O", 0.9783, 0.0193, 0.8386], ["O", 0.3483, 0.7979, 0.8106], ["Si", 0.388, 0.1628, 0.6055], ["O", 0.0711, 0.4608, 0.6172], ["O", 0.1755, 0.1845, 0.8421], ["O", 0.419, 0.8433, 0.8845], ["Ti", 0.9043, 0.1397, 0.8768], ["O", 0.9881, 0.0258, 0.9117], ["O", 0.3913, 0.3225, 0.5145], ["O", 0.9607, 0.9927, 0.6476], ["O", 0.4824, 0.0638, 0.6218], ["O", 0.3025, 0.7638, 0.5438], ["Si", 0.9604, 0.9213, 0.4784], ["O", 0.5685, 0.0858, 0.9014], ["O", 0.4888, 0.0656, 0.4841], ["O", 0.5392, 0.4683, 0.8279], ["O", 0.7282, 0.4803, 0.5019], ["O", 0.2907, 0.0579, 0.9314], ["Ti", 0.3686, 0.1653, 0.5101], ["O", 0.0828, 0.7458, 0.8122], ["Si", 0.8407, 0.395, 0.5135], ["O", 0.5209, 0.7251, 0.5167], ["O", 0.9078, 0.8482, 0.9803], ["O", 0.558, 0.7368, 0.8314], ["Si", 0.2901, 0.2735, 0.8419], ["O", 0.924, 0.294, 0.6276], ["Ti", 0.2056, 0.823, 0.7901], ["O", 0.4625, 0.2545, 0.9502], ["O", 0.2866, 0.432, 0.6435], ["O", 0.615, 0.2233, 0.8245], ["Si", 0.3952, 0.737, 0.9159], ["O", 0.6019, 0.5539, 0.4379], ["O", 0.6622, 0.0981, 0.443], ["Si", 0.0103, 0.3797, 0.6523], ["O", 0.8345, 0.9448, 0.5636], ["O", 0.7534, 0.0035, 0.7076], ["Si", 0.8342, 0.0656, 0.538], ["O", 0.182, 0.9803, 0.7914], ["O", 0.8358, 0.2817, 0.4846], ["Si", 0.2564, 0.3041, 0.6645], ["O", 0.9287, 0.0495, 0.7663], ["O", 0.724, 0.202, 0.6046], ["O", 0.9327, 0.1728, 0.703], ["Si", 0.1013, 0.7872, 0.7062], ["O", 0.829, 0.3715, 0.5603], ["O", 0.0306, 0.7749, 0.9131], ["O", 0.9607, 0.3758, 0.761], ["Ti", 0.912, 0.3946, 0.8242], ["Si", 0.7263, 0.5405, 0.4588], ["O", 0.9083, 0.3544, 0.9723], ["O", 0.7703, 0.434, 0.8016], ["Si", 0.1478, 0.7638, 0.94], ["O", 0.5319, 0.3629, 0.7546], ["O", 0.7059, 0.5801, 0.879], ["O", 0.304, 0.3038, 0.7934], ["O", 0.8126, 0.7752, 0.8998], ["Ti", 0.5637, 0.5972, 0.8583], ["Si", 0.1816, 0.7154, 0.5635], ["O", 0.6447, 0.6337, 0.9719], ["O", 0.1481, 0.8217, 0.6615], ["Si", 0.9477, 0.698, 0.8106]]}, "structure_after_r2scan": {"lattice_angstrom": [[11.355, 0.0, 0.0], [0.0, 11.355, 0.0], [0.0, 0.0, 33.667]], "sites_fractional": [["Ga", 0.0115, 0.9811, 0.4112], ["In", 0.253, 0.2864, 0.4334], ["Ga", 0.9747, 0.5187, 0.4147], ["In", 0.2205, 0.711, 0.4254], ["Ga", 0.5312, 0.046, 0.4105], ["In", 0.7681, 0.2569, 0.432], ["Ga", 0.486, 0.4763, 0.4126], ["In", 0.767, 0.7821, 0.415], ["P", 0.1022, 0.3754, 0.3845], ["P", 0.3756, 0.1448, 0.3826], ["P", 0.1285, 0.8556, 0.3757], ["P", 0.3792, 0.6242, 0.3785], ["P", 0.6232, 0.3527, 0.3796], ["P", 0.8943, 0.1321, 0.383], ["P", 0.6052, 0.8802, 0.3789], ["P", 0.8807, 0.6446, 0.3714], ["Ga", 0.0005, 0.2519, 0.3374], ["In", 0.2578, 0.0035, 0.3381], ["Ga", 0.0055, 0.7541, 0.3323], ["In", 0.2441, 0.4955, 0.3384], ["Ga", 0.5002, 0.2483, 0.3361], ["In", 0.7553, 0.0073, 0.338], ["Ga", 0.4913, 0.7461, 0.3362], ["In", 0.7445, 0.4943, 0.3377], ["P", 0.1144, 0.125, 0.2951], ["P", 0.3856, 0.375, 0.2951], ["P", 0.1144, 0.625, 0.2951], ["P", 0.3856, 0.875, 0.2951], ["P", 0.6144, 0.125, 0.2951], ["P", 0.8856, 0.375, 0.2951], ["P", 0.6144, 0.625, 0.2951], ["P", 0.8856, 0.875, 0.2951], ["Ga", 0.0, 0.0, 0.2529], ["In", 0.25, 0.25, 0.2529], ["Ga", 0.0, 0.5, 0.2529], ["In", 0.25, 0.75, 0.2529], ["Ga", 0.5, 0.0, 0.2529], ["In", 0.75, 0.25, 0.2529], ["Ga", 0.5, 0.5, 0.2529], ["In", 0.75, 0.75, 0.2529], ["P", 0.1144, 0.375, 0.2108], ["P", 0.3856, 0.125, 0.2108], ["P", 0.1144, 0.875, 0.2108], ["P", 0.3856, 0.625, 0.2108], ["P", 0.6144, 0.375, 0.2108], ["P", 0.8856, 0.125, 0.2108], ["P", 0.6144, 0.875, 0.2108], ["P", 0.8856, 0.625, 0.2108], ["Ga", 0.0, 0.25, 0.1686], ["In", 0.25, 0.0, 0.1686], ["Ga", 0.0, 0.75, 0.1686], ["In", 0.25, 0.5, 0.1686], ["Ga", 0.5, 0.25, 0.1686], ["In", 0.75, 0.0, 0.1686], ["Ga", 0.5, 0.75, 0.1686], ["In", 0.75, 0.5, 0.1686], ["P", 0.1144, 0.125, 0.1265], ["P", 0.3856, 0.375, 0.1265], ["P", 0.1144, 0.625, 0.1265], ["P", 0.3856, 0.875, 0.1265], ["P", 0.6144, 0.125, 0.1265], ["P", 0.8856, 0.375, 0.1265], ["P", 0.6144, 0.625, 0.1265], ["P", 0.8856, 0.875, 0.1265], ["Ga", 0.0021, 0.0025, 0.0865], ["In", 0.2527, 0.2474, 0.081], ["Ga", 0.0017, 0.4986, 0.0856], ["In", 0.2533, 0.7475, 0.0852], ["Ga", 0.4996, 0.0001, 0.0849], ["In", 0.7428, 0.2568, 0.0832], ["Ga", 0.5002, 0.4959, 0.0822], ["In", 0.7491, 0.7483, 0.0844], ["P", 0.1166, 0.3857, 0.0414], ["P", 0.3903, 0.1143, 0.0392], ["P", 0.129, 0.89, 0.0474], ["P", 0.3787, 0.6169, 0.0414], ["P", 0.6219, 0.3857, 0.0368], ["P", 0.8799, 0.1207, 0.0462], ["P", 0.6082, 0.8713, 0.0441], ["P", 0.8859, 0.6191, 0.0447], ["Ga", 0.9842, 0.2587, 0.0087], ["In", 0.284, 0.963, 0.993], ["Ga", 0.9994, 0.7647, 0.0151], ["In", 0.2205, 0.5336, 0.9944], ["Ga", 0.5233, 0.2345, 0.0014], ["In", 0.7545, 0.9852, 0.0052], ["Ga", 0.5147, 0.7264, 0.003], ["In", 0.757, 0.5264, 0.9907], ["O", 0.2005, 0.6369, 0.6037], ["O", 0.7657, 0.1924, 0.9136], ["O", 0.4021, 0.8113, 0.9697], ["O", 0.3104, 0.1352, 0.5687], ["Si", 0.0775, 0.5391, 0.4992], ["Si", 0.6703, 0.1029, 0.9331], ["Si", 0.6168, 0.0518, 0.4937], ["O", 0.9924, 0.8981, 0.7249], ["O", 0.4596, 0.2824, 0.6145], ["O", 0.0551, 0.4261, 0.8255], ["O", 0.0872, 0.4495, 0.9271], ["Ti", 0.8926, 0.0103, 0.7033], ["O", 0.7488, 0.0317, 0.8601], ["Si", 0.4364, 0.8476, 0.8453], ["O", 0.859, 0.5578, 0.9362], ["O", 0.9417, 0.8116, 0.5108], ["O", 0.1437, 0.9113, 0.9559], ["O", 0.1208, 0.4922, 0.746], ["O", 0.0822, 0.9538, 0.4605], ["O", 0.2409, 0.7232, 0.9194], ["O", 0.5973, 0.193, 0.6887], ["O", 0.9068, 0.605, 0.7818], ["Ti", 0.5742, 0.1877, 0.6365], ["O", 0.0862, 0.8316, 0.5775], ["O", 0.1822, 0.4405, 0.4972], ["O", 0.3093, 0.3029, 0.7111], ["O", 0.8961, 0.2339, 0.8296], ["Ti", 0.8805, 0.798, 0.5633], ["O", 0.8582, 0.3991, 0.8803], ["O", 0.8991, 0.1663, 0.5674], ["O", 0.8245, 0.4758, 0.4348], ["O", 0.3632, 0.5589, 0.525], ["O", 0.0047, 0.6733, 0.7101], ["O", 0.6409, 0.1373, 0.98], ["O", 0.2491, 0.3978, 0.8696], ["Si", 0.8312, 0.2659, 0.5937], ["O", 0.6493, 0.9119, 0.4903], ["O", 0.0723, 0.596, 0.4532], ["O", 0.0733, 0.2104, 0.7693], ["Ti", 0.1101, 0.371, 0.7804], ["O", 0.4788, 0.9761, 0.8318], ["Ti", 0.9384, 0.3937, 0.9261], ["Ti", 0.8971, 0.2199, 0.7544], ["Ti", 0.6013, 0.0777, 0.8394], ["O", 0.7391, 0.9786, 0.9427], ["O", 0.9539, 0.4768, 0.5085], ["Si", 0.3692, 0.6976, 0.5148], ["O", 0.107, 0.6391, 0.5319], ["Ti", 0.0208, 0.8604, 0.63], ["Si", 0.2926, 0.4375, 0.5295], ["O", 0.7388, 0.7297, 0.5523], ["Ti", 0.114, 0.1158, 0.9339], ["O", 0.7339, 0.23, 0.7555], ["O", 0.8407, 0.8159, 0.8114], ["O", 0.8953, 0.6287, 0.858], ["Ti", 0.8216, 0.9745, 0.8121], ["Si", 0.8123, 0.6366, 0.8978], ["Si", 0.1883, 0.4965, 0.6123], ["O", 0.2601, 0.2023, 0.6418], ["Ti", 0.6564, 0.7619, 0.5094], ["Ti", 0.0642, 0.0954, 0.8093], ["O", 0.4555, 0.6464, 0.9141], ["O", 0.7016, 0.1045, 0.5275], ["O", 0.9168, 0.4594, 0.6896], ["O", 0.0958, 0.3171, 0.6781], ["O", 0.751, 0.6869, 0.4685], ["Ti", 0.97, 0.5373, 0.735], ["O", 0.9996, 0.2367, 0.9107], ["O", 0.1085, 0.6882, 0.9802], ["Ti", 0.3937, 0.1672, 0.9175], ["Si", 0.2176, 0.3953, 0.9168], ["O", 0.3764, 0.4082, 0.4421], ["O", 0.0838, 0.1503, 0.9826], ["O", 0.2286, 0.4277, 0.5722], ["O", 0.2229, 0.2526, 0.925], ["O", 0.1896, 0.7826, 0.7429], ["Ti", 0.3967, 0.2723, 0.7555], ["O", 0.882, 0.9023, 0.4391], ["O", 0.9077, 0.041, 0.5013], ["O", 0.2441, 0.1704, 0.4799], ["O", 0.479, 0.1393, 0.7554], ["O", 0.3776, 0.2073, 0.8642], ["O", 0.3018, 0.4676, 0.9461], ["O", 0.3233, 0.7349, 0.4721], ["O", 0.9075, 0.7569, 0.615], ["Ti", 0.6386, 0.1184, 0.7362], ["Ti", 0.5945, 0.382, 0.8109], ["O", 0.6752, 0.0274, 0.7915], ["Ti", 0.8875, 0.8809, 0.93], ["O", 0.9581, 0.023, 0.844], ["O", 0.3223, 0.8017, 0.8209], ["Si", 0.3659, 0.1708, 0.6115], ["O", 0.0513, 0.4729, 0.6227], ["O", 0.1536, 0.1815, 0.8458], ["O", 0.4037, 0.8637, 0.8923], ["Ti", 0.8893, 0.1471, 0.8808], ["O", 0.9659, 0.0284, 0.9173], ["O", 0.3788, 0.3271, 0.5225], ["O", 0.9374, 0.9787, 0.6509], ["O", 0.4627, 0.0718, 0.6261], ["O", 0.2947, 0.7695, 0.5482], ["Si", 0.9584, 0.9214, 0.4817], ["O", 0.5528, 0.0937, 0.9052], ["O", 0.4804, 0.0794, 0.5013], ["O", 0.5049, 0.4762, 0.8423], ["O", 0.7228, 0.4859, 0.5042], ["O", 0.2915, 0.0595, 0.9385], ["Ti", 0.3514, 0.1707, 0.5177], ["O", 0.0613, 0.7467, 0.8176], ["Si", 0.8333, 0.3994, 0.5161], ["O", 0.5086, 0.7277, 0.5187], ["O", 0.894, 0.8553, 0.9846], ["O", 0.5348, 0.7435, 0.8417], ["Si", 0.265, 0.2734, 0.8456], ["O", 0.9049, 0.3015, 0.6319], ["Ti", 0.1849, 0.8218, 0.7951], ["O", 0.4518, 0.2628, 0.9538], ["O", 0.2666, 0.4417, 0.6482], ["O", 0.5965, 0.2337, 0.8312], ["Si", 0.3782, 0.761, 0.924], ["O", 0.5972, 0.5567, 0.4407], ["O", 0.6398, 0.1057, 0.4477], ["Si", 0.9895, 0.3889, 0.6564], ["O", 0.8339, 0.9478, 0.5679], ["O", 0.7358, 0.0031, 0.7126], ["Si", 0.8351, 0.068, 0.5413], ["O", 0.1595, 0.9784, 0.7952], ["O", 0.829, 0.2848, 0.4878], ["Si", 0.2363, 0.3163, 0.6703], ["O", 0.9084, 0.0576, 0.7729], ["O", 0.7071, 0.2106, 0.6069], ["O", 0.9215, 0.1686, 0.7052], ["Si", 0.0802, 0.7925, 0.7123], ["O", 0.8187, 0.3756, 0.5629], ["O", 0.0089, 0.7794, 0.915], ["O", 0.9352, 0.3787, 0.7655], ["Ti", 0.8885, 0.3991, 0.8273], ["Si", 0.7226, 0.5444, 0.4607], ["O", 0.8885, 0.3546, 0.9775], ["O", 0.7399, 0.4392, 0.809], ["Si", 0.1268, 0.7769, 0.9409], ["O", 0.507, 0.3787, 0.7644], ["O", 0.6868, 0.5783, 0.8866], ["O", 0.2796, 0.3084, 0.7977], ["O", 0.7875, 0.7745, 0.9074], ["Ti", 0.5418, 0.6074, 0.8702], ["Si", 0.1718, 0.7215, 0.5661], ["O", 0.634, 0.6525, 0.9802], ["O", 0.1251, 0.8163, 0.6667], ["Si", 0.9253, 0.7003, 0.8168]]}, "definitions": "The barrier for holes is the channel's valence edge less the insulator's, and that for electrons is the insulator's conduction edge less the channel's. By our own rule, the glass's valence edge passes over one filled level for every 20 anions, which in oxides usually puts it 0.2 to 0.7 eV under the highest, and with nitrogen can put it further. Its conduction edge passes over up to as many empty levels that are spread over fewer than ten atoms.", "run_times": ["r²SCAN and HSE06 on the channel's crystal in our DFT code (8 atoms): 85 s on 16 vCPUs (Intel Xeon).", "melt, quench and vibrations of the glass with PET-MAD, 6 runs (108 atoms): 1,523 to 1,794 s each on 4 vCPUs (AMD EPYC).", "r²SCAN relaxation of the glass in our DFT code, 6 runs (108 atoms): 120 to 545 s each on 16 vCPUs (AMD EPYC, Intel Xeon).", "levels of the glass in our DFT code, once with HSE06 and twice with dielectric-dependent PBE0, 6 runs (108 atoms): 301 to 599 s each on 16 vCPUs (AMD EPYC, Intel Xeon).", "melt and quench of the insulator on the channel with PET-MAD, 10 runs (238 atoms): 766 to 1,601 s each on 16 vCPUs (AMD EPYC, Intel Xeon).", "r²SCAN relaxation of the stack in our DFT code, 10 runs (238 atoms): 201 to 669 s each on 16 vCPUs (AMD EPYC, Intel Xeon)."]}